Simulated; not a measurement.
{"material": "AlN with Si on 6.25% of the cation sites and compensating vacancies on 2.08% of the cation sites, as a (0001) film at -1% biaxial strain", "series": ["AlN with 3 X on cation sites and 1 cation vacancy, in a cell of 48 formula units, as a film at -1% strain: the element X changes", "AlN with 3 Si on cation sites and 1 cation vacancy, in a cell of 48 formula units, as a film: the strain changes"], "method": "Plane-wave PAW DFT in our DFT code, with static nuclei, in a neutral periodic cell of 48 formula units, Al44Si3N48. Structures were searched with the learned potential PET-MAD, which also proposed the steps, and relaxed on r²SCAN+rVV10's forces at the k-point (¼, ¼, ¼). Values in r²SCAN, PBEsol and LDA are each relaxed again in that functional, on its own lattice, and HSE06's are single points on the r²SCAN+rVV10 structures. Energies, gaps and charges are taken on four k-points that include Γ, after a search for lower electronic states, which also tries spin in the main method, and in the others if the gap is narrow. A gap is between the last filled and the first empty level there, a defect's included. The smooth cutoff is centred at 570 eV, or 510 eV in HSE06. The film is a bulk cell with no surfaces, whose plane is held at this strain from the same composition's stress-free wurtzite phase (positive is tensile). Its height is free. The cations are in one fixed quasi-random arrangement. Coordinations are Hoppe's effective ones, with their weighted bond lengths. The dopants' and vacancies' sites aren't searched again in the reversed state, so it can differ in energy. Uniform reversal is a climbing elastic band on which the columns of atoms along c are held in step. The atoms are otherwise free. A barrier is its top over the starting state. That top wasn't tested for a second unstable direction, so a lower way may lie beside it. The polarisation is half the charge that a reversal moves along c, by Berry phases. Those phases, and the images' and the reversed state's energies, are at (¼, ¼, ¼). The steepest slope is the field along c at which the band's own path would run downhill throughout. Nothing is relaxed in a field, so it only estimates the intrinsic coercive field. Real films switch by nuclei and moving walls, at lower fields. The free path holds no atoms, and its barrier depends on the cell's size. It was searched with PET-MAD, on which its way between the saddles rests. The other methods have only the saddle that is highest in the main one.", "known_errors": ["The checks against measurements give mean differences, for r²SCAN+rVV10 unless another method is named. Our marks were set beforehand. A value's is in brackets, and changes between compositions or stresses have to be within 50% of their size, with 80% going the right way.", "The polarisation, against the remanent one of AlScN, AlBN, AlYN, AlGdN, GaScN and ZnMgO films: 7% off on 15 values (mark 10%); the changes are 37% off; 6 of 6 go the right way. This met our marks.", "The steepest slope of a uniform reversal's energy against its polarisation, in stress-free cells, against alloy films' coercive fields: 4.0 times as large on 9 values (mark 50%). This missed our marks. In clamped AlScN it's 6 times. Films switch by nuclei and moving walls.", "That slope's relative changes, against those of coercive fields: the changes are 39% off; 12 of 14 go the right way. This met our marks.", "Barriers have no measured values. Other dopants weren't checked, nor the effects of vacancies.", "VASP's r²SCAN+rVV10 differs by 1% on 6 barriers (of 228 meV per formula unit on average).", "In undoped crystals, on 24 barriers (of 409 meV per formula unit on average), the differences from the RPA are 3% for r²SCAN+rVV10, 4% for r²SCAN, 8% for PBEsol, 4% for LDA and 2% for HSE06.", "The free path is searched twice, the second time harder, and the lower sound one is kept. ", "Our DFT code warns that the Berry phases' mesh is coarse, but 2×2×4 k-points changed 7 polarisations by 0.2% at most.", "Another quasi-random arrangement of the dopants changed 12 uniform barriers by 4% on average, and 19 meV per formula unit at most."], "starting_state": {"r²SCAN+rVV10": {"a_A": 3.064, "c_A": 4.992, "c_over_a": 1.629, "mean_u": 0.3789, "least_and_most_buckling_of_a_column_A": [0.41, 0.71], "volume_per_cation_site_A3": 20.29, "by_element": {"Al": {"coordination": 4.0, "bond_A": 1.876, "bader_charge_e": 2.5}, "Si": {"coordination": 3.9, "bond_A": 1.756, "bader_charge_e": 3.16}, "N": {"coordination": 3.9, "bond_A": 1.866, "bader_charge_e": -2.49}}, "mean_stress_in_the_plane_GPa": -5.0}, "gap_eV": {"r²SCAN+rVV10": 3.32, "HSE06": 4.08}}, "uniform_reversal": {"by the layered hexagonal structure": {"motion": "Each buckled layer flattens, and buckles the other way.", "barrier_meV_per_formula_unit": {"r²SCAN+rVV10": 480.6, "r²SCAN": 484.1, "PBEsol": 442.5, "LDA": 452.5, "HSE06": 476.9}, "polarisation_uC_per_cm2": {"r²SCAN+rVV10": 141.4, "r²SCAN": 141.1, "PBEsol": 140.4, "LDA": 142.8}, "steepest_slope_as_a_field_there_and_back_MV_per_cm": {"r²SCAN+rVV10": [41.0, 41.1], "r²SCAN": [40.8, 40.8], "PBEsol": [37.8, 37.9], "LDA": [39.3, 39.4]}, "reversed_state's_energy_meV_per_formula_unit": {"r²SCAN+rVV10": -0.3, "r²SCAN": -0.3, "PBEsol": -0.2, "LDA": -0.2}, "r²SCAN+rVV10": {"anions'_mean_travel_against_the_cations_A": 1.213, "effective_charge_of_an_anion_over_that_travel_e": -2.95, "images": {"charge_switched_uC_per_cm2": [0.0, 7.5, 19.9, 39.6, 67.8, 102.9, 141.5, 180.3, 215.0, 243.3, 263.2, 275.4, 282.9], "energy_meV_per_formula_unit": [0.0, 23.5, 86.7, 185.7, 313.8, 432.2, 480.9, 431.8, 314.5, 186.0, 85.7, 23.1, -0.3], "largest_force_left_eV_per_A": 0.05}}, "top": {"r²SCAN+rVV10": {"a_A": 3.064, "c_A": 4.492, "c_over_a": 1.466, "mean_u": 0.5001, "least_and_most_buckling_of_a_column_A": [0.0, 0.0], "volume_per_cation_site_A3": 18.26, "by_element": {"Al": {"coordination": 3.4, "bond_A": 1.8, "bader_charge_e": 2.53}, "Si": {"coordination": 3.6, "bond_A": 1.699, "bader_charge_e": 3.21}, "N": {"coordination": 3.3, "bond_A": 1.792, "bader_charge_e": -2.52}}, "mean_stress_in_the_plane_GPa": -38.2}, "gap_eV": {"r²SCAN+rVV10": 3.95, "HSE06": 4.67}}}}, "lowest_free_path_found": {"search": "PET-MAD relaxed 10 paths, towards 1 reversed state. The one that was kept, by its r²SCAN+rVV10 top, began as the route by the layered hexagonal structure, taken by single columns. It has 26 high summits in PET-MAD, of which r²SCAN+rVV10 refined 1.", "barrier_meV_per_formula_unit": {"r²SCAN+rVV10": 72.4, "r²SCAN": 69.2, "PBEsol": 71.0, "LDA": 73.7, "HSE06": 70.3}, "r²SCAN+rVV10": {"barrier_eV_per_cell": 3.48, "barrier_over_the_lowest_uniform_one": 0.15, "columns_at_the_top": {"under a fifth of the way": 11, "on their way": 1, "over four fifths of the way": 12}}, "top": {"r²SCAN+rVV10": {"a_A": 3.064, "c_A": 5.066, "c_over_a": 1.653, "mean_u": 0.5032, "least_and_most_buckling_of_a_column_A": [-0.75, 0.75], "volume_per_cation_site_A3": 20.59, "by_element": {"Al": {"coordination": 3.9, "bond_A": 1.87, "bader_charge_e": 2.5}, "Si": {"coordination": 3.6, "bond_A": 1.737, "bader_charge_e": 3.14}, "N": {"coordination": 3.8, "bond_A": 1.859, "bader_charge_e": -2.49}}, "mean_stress_in_the_plane_GPa": -5.9}, "gap_eV": {"r²SCAN+rVV10": 3.39, "HSE06": 4.17}}}, "changes": {"from": "AlN with Si on 6.25% of the cation sites and compensating vacancies on 2.08% of the cation sites, as a (0001) film at 0% biaxial strain", "the barrier to uniform reversal by the layered hexagonal structure, in meV per formula unit": {"r²SCAN+rVV10": 73.4, "r²SCAN": 71.5, "PBEsol": 72.2, "LDA": 75.6, "HSE06": 72.6, "methods_agree_on_the_sign": "yes"}, "the barrier on the lowest free path found, in meV per formula unit": {"r²SCAN+rVV10": 0.9, "r²SCAN": 1.2, "PBEsol": 0.9, "LDA": 0.6, "HSE06": 1.9, "methods_agree_on_the_sign": "too close to tell"}, "the polarisation that reverses by the layered hexagonal structure, in μC/cm²": {"r²SCAN+rVV10": 4.7, "r²SCAN": 4.7, "PBEsol": 4.9, "LDA": 5.1, "methods_agree_on_the_sign": "yes"}}, "r²SCAN+rVV10_structure_at_the_top_by_the_layered_hexagonal_structure": {"cell_A": [[9.192, 0.0, 0.0], [0.0, 10.614, 0.0], [0.0, 0.0, 8.984]], "fractional_positions": {"Al": "0.9965 0.0010 0.9683; 0.1647 0.2530 0.9693; 0.9972 0.1679 0.2209; 0.1656 0.4167 0.2220; 0.0020 0.9998 0.4698; 0.1676 0.2483 0.4705; 0.9985 0.1677 0.7179; 0.1684 0.4177 0.7182; 0.9947 0.4985 0.9701; 0.1669 0.7475 0.9702; 0.9972 0.6664 0.2183; 0.1668 0.9179 0.2041; 0.9996 0.5006 0.4691; 0.1680 0.7532 0.4678; 0.0006 0.6657 0.7192; 0.1680 0.9172 0.7340; 0.3353 0.0011 0.9691; 0.5044 0.2574 0.9800; 0.3354 0.1679 0.2069; 0.5115 0.4234 0.2620; 0.4990 0.2462 0.4608; 0.3370 0.1709 0.7334; 0.3386 0.4974 0.9810; 0.5053 0.7431 0.9582; 0.3363 0.6668 0.2206; 0.5021 0.9120 0.2051; 0.3309 0.5009 0.4601; 0.4960 0.7537 0.4779; 0.3345 0.6625 0.7180; 0.5006 0.9152 0.7318; 0.6688 0.9999 0.9689; 0.8317 0.2557 0.9683; 0.6685 0.1668 0.2231; 0.8259 0.4230 0.2530; 0.6649 0.9985 0.4690; 0.8331 0.2519 0.4703; 0.6658 0.1697 0.7163; 0.8252 0.4206 0.6863; 0.6648 0.5006 0.9693; 0.8278 0.7452 0.9587; 0.8316 0.9120 0.2204; 0.8352 0.7494 0.4775; 0.6646 0.6538 0.6765; 0.8318 0.9146 0.7168", "Si": "0.3331 0.0008 0.4694; 0.5051 0.4189 0.6791; 0.6663 0.6612 0.2592", "N": "0.9985 0.9983 0.2193; 0.1675 0.2486 0.2185; 0.0008 0.1655 0.4692; 0.1667 0.4147 0.4707; 0.0001 0.9987 0.7189; 0.1679 0.2494 0.7214; 0.9981 0.1674 0.9697; 0.1672 0.4203 0.9694; 0.9989 0.5000 0.2238; 0.1672 0.7512 0.2166; 0.0036 0.6695 0.4677; 0.1765 0.9221 0.4695; 0.9989 0.4994 0.7155; 0.1688 0.7502 0.7215; 0.9985 0.6675 0.9699; 0.1667 0.9175 0.9687; 0.3360 0.9992 0.2151; 0.5012 0.2535 0.2299; 0.3323 0.1566 0.4695; 0.4975 0.4144 0.4748; 0.3352 0.0024 0.7234; 0.5001 0.2598 0.7115; 0.3367 0.1692 0.9708; 0.4993 0.4171 0.9667; 0.3364 0.4989 0.2291; 0.5097 0.7451 0.2265; 0.3316 0.6681 0.4686; 0.4896 0.9229 0.4687; 0.3437 0.4944 0.7129; 0.5018 0.7486 0.7092; 0.3348 0.6656 0.9700; 0.5004 0.9126 0.9682; 0.6660 0.9987 0.2183; 0.8320 0.2541 0.2240; 0.6667 0.1642 0.4700; 0.8313 0.4191 0.4700; 0.6652 0.0009 0.7197; 0.8327 0.2521 0.7147; 0.6658 0.1664 0.9694; 0.8315 0.4181 0.9693; 0.6660 0.5111 0.2053; 0.8229 0.7437 0.2266; 0.6639 0.6700 0.4636; 0.8341 0.9172 0.4694; 0.6553 0.4942 0.7334; 0.8293 0.7458 0.7090; 0.6669 0.6663 0.9719; 0.8335 0.9127 0.9680"}}, "run_times": ["one route's r²SCAN+rVV10 relaxations and elastic bands in our DFT code, with starts and steps from PET-MAD (95 atoms): 490 s on 8 vCPUs (AMD EPYC 9755).", "a search for paths with PET-MAD, and its r²SCAN+rVV10 saddles in our DFT code, 2 runs (95 atoms): 2,779 to 6,736 s each on 16 vCPUs (AMD EPYC 9755).", "r²SCAN+rVV10 single points in our DFT code, with a search for lower electronic states and Bader charges (95 atoms): 282 s on 8 vCPUs (AMD EPYC 9755).", "the phases, bands and saddle relaxed again in r²SCAN, in our DFT code, with steps from PET-MAD (95 atoms): 443 s on 8 vCPUs (AMD EPYC 9755).", "r²SCAN single points in our DFT code, with a search for lower electronic states (95 atoms): 46 s on 8 vCPUs (AMD EPYC 9755).", "the phases, bands and saddle relaxed again in PBEsol, in our DFT code, with steps from PET-MAD (95 atoms): 287 s on 8 vCPUs (AMD EPYC 9755).", "PBEsol single points in our DFT code, with a search for lower electronic states (95 atoms): 50 s on 8 vCPUs (AMD EPYC 9755).", "the phases, bands and saddle relaxed again in LDA, in our DFT code, with steps from PET-MAD (95 atoms): 383 s on 8 vCPUs (AMD EPYC 9755).", "LDA single points in our DFT code, with a search for lower electronic states (95 atoms): 29 s on 8 vCPUs (AMD EPYC 9755).", "HSE06 single points in our DFT code, with a search for lower electronic states (95 atoms): 21 s on one H100.", "r²SCAN+rVV10 single points in our DFT code, with a search for lower electronic states and Berry phases (95 atoms): 126 s on 8 vCPUs (AMD EPYC 9755).", "r²SCAN single points in our DFT code, with a search for lower electronic states and Berry phases (95 atoms): 131 s on 8 vCPUs (AMD EPYC 9755).", "PBEsol single points in our DFT code, with a search for lower electronic states and Berry phases (95 atoms): 85 s on 8 vCPUs (AMD EPYC 9755).", "LDA single points in our DFT code, with a search for lower electronic states and Berry phases (95 atoms): 52 s on 8 vCPUs (AMD EPYC 9755)."]}